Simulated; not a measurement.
{"formula": "NaGa3O2F6", "space_group": "P-3m1", "property": "electric field gradients and quadrupole couplings", "method": {"name": "r²SCAN", "program": "dft", "known_error": "In our tests on 74 crystals, 83 quadrupole couplings of various elements lay typically 10% from the measured ones, and within 25% four times in five, though small ones can be far off."}, "notes": ["The gradients are for atoms at rest. Vzz is the tensor's principal value of largest size. A coupling is the size of eQVzz/h, for the isotope's tabulated quadrupole moment Q (Stone, IAEA, INDC(NDS)-0833, 2021).", "The remaining notes are on the crystal's structure and ground state.", "The gap of a halide in r²SCAN is typically 25 to 35% too narrow, by our tests."], "values": {"sites": {"Na": {"Vzz_1e21_V_per_m2": -0.71, "asymmetry": 0.0, "isotope": "23Na", "quadrupole_coupling_size_MHz": 1.78, "highest_NQR_line_MHz": 0.891}, "Ga": {"Vzz_1e21_V_per_m2": -13.0, "asymmetry": 0.05, "Vzz_axis": "towards a neighbouring O", "isotope": "69Ga", "quadrupole_coupling_size_MHz": 53.6, "highest_NQR_line_MHz": 26.8}, "O": {"Vzz_1e21_V_per_m2": -6.62, "asymmetry": 0.0, "isotope": "17O", "quadrupole_coupling_size_MHz": 4.1, "highest_NQR_line_MHz": 1.23}, "F": {"Vzz_1e21_V_per_m2": -7.99, "asymmetry": 0.62}}}, "structure": {"cell": {"a": 5.802, "c": 5.154}, "sites": [["Na", "1a", 0, 0, 0], ["Ga", "3f", 0.5, 0, 0.5], ["O", "2d", "1/3", "2/3", 0.3307], ["F", "6i", 0.1715, 0.8285, 0.7108]], "relaxed_in": "r²SCAN", "starting_structure": "a calculated one, made by putting other elements into a structure from the Materials Project or the Crystallography Open Database and relaxing it with the learned potential PET-OMat"}, "ground_state": {"method": "r²SCAN", "program": "dft", "energy_above_hull_meV_per_atom": 39, "magnetic_order": "none"}, "notes_on_the_results": {"notes": ["Among the atoms of Ga, Vzz lies along 3 different directions.", "By Löwdin's projections, Ga's p orbital along the axis of Vzz holds 0.42 electrons, and the two across it 0.35 each on average. These counts move charge from anions to cations, so they compare only between sites with like neighbours, and to about 0.03 electron. In our tests an imbalance of under 0.2 electron followed the gradient poorly."]}, "run_times": {"this_property": ["r²SCAN single point with electric field gradients (12 atoms, 336 k-points): 18 s on 4 vCPUs (Intel Xeon).", "r²SCAN single point (12 atoms, 336 k-points): 16 s on 4 vCPUs (Intel Xeon).", "Together these used 2.3 vCPU-minutes."]}}